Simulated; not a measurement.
{"material": "GeBi₂Te₄ on ZnPS₃", "family": "stacked monolayers of unlike semiconductors", "design": {"first": "ZnPS3", "second": "GeBi2Te4"}, "what": "The band offsets of one monolayer on another. The barrier for an electron is the second sheet's conduction edge less the first's, and for a hole the first's valence edge less the second's. Where a sheet's two faces are of different elements, the one named last faces the other sheet. A polar sheet's free structure may be given either way up. No sheet's stability was tested. Structures are Cartesian, in Å.", "method": "The programs are VASP 6.6.1 (our patched build r9) and our DFT code, both without spin polarisation. Each free sheet is relaxed in r²SCAN+rVV10 in VASP, within its structure type, after a rough relaxation in PBEsol. Its band edges against the vacuum are from HSE06 in VASP, plus a shift by spin–orbit coupling. Its r²SCAN edges, which are given for comparison, are also VASP's, without the coupling. For ZnPS₃, the spin–orbit shift is from r²SCAN in VASP. For GeBi₂Te₄, the spin–orbit shift is the difference between HSE06's bands with and without the coupling, in our DFT code. That sheet's bands are then interpolated onto a finer k-mesh, with the help of r²SCAN's bands with the coupling, also from our DFT code. A slightly strained common cell gives the spacing, the binding and the dipole that joining makes, which is added to the offsets. The stack is relaxed in r²SCAN+rVV10 in VASP, with no dipole correction, and then in our DFT code, with a dipole correction, to forces of 0.03 eV/Å. Its binding and dipole are from single points in r²SCAN+rVV10 in our DFT code, with a dipole correction and without spin–orbit coupling. The common cell stands for a twisted or incommensurate stack, on which the spacing and binding depend. The sheets' mixing of states and screening of each other are left out, as are excitons, and an alloy is one ordered cell. The check against measurements used only VASP, with spin–orbit shifts from r²SCAN, so the steps in our DFT code are untested against measurement.", "check_against_measurements": {"summary": "No barrier for electrons was scored against a measurement in this family. Five between dichalcogenides of Mo, W or Pt were missed by 0.07 eV on average (Baranowski 2017, Li 2021, Catanzaro 2023, Zhao 2024, Zhang 2025). The one that was found for another sheet, from MoS₂ into BN, is converted from two measurements for holes that disagree (Xing 2020, Huberich 2026), and the calculation is 1.3 eV under their mean. The barrier for holes failed its check, mostly through doubtful measurements that it missed by up to 2.8 eV, as from WSe₂ into SnS₂ (Zribi 2019). It was 0.4 to 0.5 eV too small into BN from three dichalcogenides (Ulstrup 2019, Sushko 2020, Magorrian 2022), and 0.4 too large from MoSe₂ into PbI₂ (Xiao 2020). From WS₂ into GaS it is 0.97 eV, against 0.58 for stoichiometric GaS and 0.92 for a sulphur-poor film (Lu 2021). The least change below is a guess from those misses. No binding energy was checked.", "properties": {"barrier for electrons": {"bar": "unchecked", "least_change_taken_as_resolved": "0.6 eV"}}, "failed": {"barrier for holes": "an error in a change of 1.12 eV, against a bar of 0.35 and 1.07 for predicting no change, mostly through three doubtful measurements among nine"}}, "first": {"name": "ZnPS3", "formula": "ZnPS3", "structure_type": "a honeycomb of cations around pairs of P, like FePS₃", "edges_against_the_facing_vacuum_eV": {"r2SCAN": {"valence": -6.322, "conduction": -3.535}, "HSE06": {"valence": -6.744, "conduction": -3.314}, "HSE06_with_spin_orbit_shift": {"valence": -6.748, "conduction": -3.318}}, "edges_in_this_cell's_zone": ["K", "Γ"], "gap_eV": 3.43, "least_direct_gap_eV": 3.683, "vacuum_rise_from_far_to_facing_side_eV": 0.0, "before_relaxing": {"symbols": ["Zn", "P", "S", "Zn", "P", "S", "S", "S", "S", "S"], "cell": [[6.01046, -0.0, 0.0], [-3.00523, 5.205211, 0.0], [0.0, 0.0, 17.233791]], "positions": [[-0.002636, 3.471663, 8.616895], [-0.002636, 0.001522, 7.511393], [1.977072, 0.001522, 7.0], [3.002595, 1.736592, 8.616895], [3.002595, 5.206733, 9.722397], [3.992448, 3.492256, 10.233791], [0.987218, 1.715998, 10.233791], [1.022887, 5.206733, 10.233791], [2.012741, 3.492256, 7.0], [-0.992489, 1.715998, 7.0]]}, "relaxed": {"symbols": ["Zn", "P", "S", "Zn", "P", "S", "S", "S", "S", "S"], "cell": [[5.941912, 0.0, 0.0], [-2.970956, 5.145847, 0.0], [0.0, 0.0, 17.199653]], "positions": [[-0.002606, 3.432069, 8.599826], [5.939306, 0.001505, 7.505527], [1.957733, 0.001505, 6.999999], [2.96835, 1.716787, 8.599826], [5.939306, 0.001505, 9.694125], [3.948519, 3.449649, 10.199653], [0.977563, 1.699208, 10.199653], [3.978968, 0.001505, 10.199653], [1.988181, 3.449649, 6.999999], [4.959137, 1.699208, 6.999999]]}}, "second": {"name": "GeBi2Te4", "formula": "GeBi2Te4", "structure_type": "seven planes, like GeBi₂Te₄", "edges_against_the_facing_vacuum_eV": {"r2SCAN": {"valence": -5.325, "conduction": -4.1}, "HSE06": {"valence": -5.469, "conduction": -4.064}, "HSE06_with_spin_orbit_shift": {"valence": -5.32, "conduction": -4.788}}, "edges_in_this_cell's_zone": ["0.39 Å⁻¹ from Γ", "Γ"], "gap_eV": 0.532, "least_direct_gap_eV": 0.641, "vacuum_rise_from_far_to_facing_side_eV": -0.0, "before_relaxing": {"symbols": ["Ge", "Te", "Te", "Bi", "Bi", "Te", "Te"], "cell": [[4.359044, 0.0, 0.0], [-2.179522, 3.775043, 0.0], [0.0, 0.0, 25.003277]], "positions": [[0.0, -0.0, 12.501639], [0.0, 2.516695, 10.839221], [2.179522, 1.258348, 14.164056], [2.179522, 1.258348, 8.738239], [0.0, 2.516695, 16.265038], [0.0, -0.0, 7.0], [0.0, -0.0, 18.003277]]}, "relaxed": {"symbols": ["Ge", "Te", "Te", "Bi", "Bi", "Te", "Te"], "cell": [[4.322099, 0.0, 0.0], [-2.161049, 3.743047, 0.0], [0.0, 0.0, 25.002492]], "positions": [[0.0, 0.0, 12.501247], [0.0, 2.495365, 10.846058], [2.161049, 1.247682, 14.156435], [2.161049, 1.247682, 8.742916], [-0.0, 2.495365, 16.259577], [0.0, 0.0, 7.000001], [0.0, 0.0, 18.002493]]}}, "alignment": "type I, with both carriers lowest in GeBi₂Te₄", "barriers_from_first_into_second_eV": {"electron": -1.409, "hole": -1.489}, "stack": {"principal_strains": [[-0.0187, -0.0187], [0.0198, 0.0198]], "spacing_A": 3.568, "rigid_binding_meV_per_A2": 13.3, "rise_of_second_sheet_by_the_dipole_eV": 0.061, "before_relaxing": {"symbols": ["Zn", "P", "S", "Zn", "P", "S", "S", "S", "S", "S", "Zn", "P", "S", "Zn", "P", "S", "S", "S", "S", "S", "Zn", "P", "S", "Zn", "P", "S", "S", "S", "S", "S", "Zn", "P", "S", "Zn", "P", "S", "S", "S", "S", "S", "Ge", "Te", "Te", "Bi", "Bi", "Te", "Te", "Ge", "Te", "Te", "Bi", "Bi", "Te", "Te", "Ge", "Te", "Te", "Bi", "Bi", "Te", "Te", "Ge", "Te", "Te", "Bi", "Bi", "Te", "Te", "Ge", "Te", "Te", "Bi", "Bi", "Te", "Te", "Ge", "Te", "Te", "Bi", "Bi", "Te", "Te", "Ge", "Te", "Te", "Bi", "Bi", "Te", "Te"], "cell": [[11.661669, 0.0, 0.0], [-5.830835, 10.099301, 0.0], [0.0, 0.0, 31.694146]], "positions": [[-0.002557, 3.36791, 8.599827], [5.828277, 0.001477, 7.505528], [1.921135, 0.001477, 7.0], [2.91286, 1.684693, 8.599827], [5.828277, 0.001477, 9.694126], [3.874706, 3.385161, 10.199654], [0.959288, 1.667443, 10.199654], [3.904586, 0.001477, 10.199654], [1.951014, 3.385161, 7.0], [4.866431, 1.667443, 7.0], [-2.917975, 8.417561, 8.599827], [2.91286, 5.051127, 7.505528], [-0.994282, 5.051127, 7.0], [-0.002558, 6.734344, 8.599827], [2.91286, 5.051127, 9.694126], [0.959288, 8.434812, 10.199654], [-1.956129, 6.717094, 10.199654], [0.989168, 5.051127, 10.199654], [-0.964404, 8.434812, 7.0], [1.951014, 6.717094, 7.0], [5.828277, 3.36791, 8.599827], [11.659112, 0.001477, 7.505528], [7.75197, 0.001477, 7.0], [8.743694, 1.684693, 8.599827], [11.659112, 0.001477, 9.694126], [9.70554, 3.385161, 10.199654], [6.790123, 1.667443, 10.199654], [9.73542, 0.001477, 10.199654], [7.781849, 3.385161, 7.0], [10.697266, 1.667443, 7.0], [2.91286, 8.417561, 8.599827], [8.743694, 5.051127, 7.505528], [4.836552, 5.051127, 7.0], [5.828277, 6.734344, 8.599827], [8.743694, 5.051127, 9.694126], [6.790123, 8.434812, 10.199654], [3.874705, 6.717094, 10.199654], [6.820003, 5.051127, 10.199654], [4.866431, 8.434812, 7.0], [7.781848, 6.717094, 7.0], [8.639763, 3.055515, 19.1929], [6.973811, 1.131838, 20.848089], [6.140835, 3.536434, 17.537712], [6.140835, 3.536434, 22.951231], [6.973811, 1.131838, 15.43457], [8.639763, 3.055515, 24.694146], [8.639763, 3.055515, 13.691654], [5.307858, 5.941029, 19.1929], [3.641905, 4.017352, 20.848089], [2.808929, 6.421948, 17.537712], [2.808929, 6.421948, 22.951231], [3.641905, 4.017352, 15.43457], [5.307858, 5.941029, 24.694146], [5.307858, 5.941029, 13.691654], [4.474882, 1.612757, 19.1929], [-3.021906, 9.788382, 20.848089], [1.975953, 2.093676, 17.537712], [1.975953, 2.093676, 22.951231], [-3.021906, 9.788382, 15.43457], [4.474882, 1.612757, 24.694146], [4.474882, 1.612757, 13.691654], [1.975952, 8.826544, 19.1929], [0.31, 6.902867, 20.848089], [-0.522976, 9.307463, 17.537712], [-0.522976, 9.307463, 22.951231], [0.31, 6.902867, 15.43457], [1.975952, 8.826544, 24.694146], [1.975952, 8.826544, 13.691654], [1.142976, 4.498272, 19.1929], [-0.522976, 2.574595, 20.848089], [-1.355952, 4.979191, 17.537712], [-1.355952, 4.979191, 22.951231], [-0.522976, 2.574595, 15.43457], [1.142976, 4.498272, 24.694146], [1.142976, 4.498272, 13.691654], [0.31, 0.17, 19.1929], [4.474881, 8.345624, 20.848089], [9.472741, 0.650919, 17.537712], [9.472741, 0.650919, 22.951231], [4.474881, 8.345624, 15.43457], [0.31, 0.17, 24.694146], [0.31, 0.17, 13.691654], [-2.18893, 7.383787, 19.1929], [7.806787, 5.46011, 20.848089], [6.973811, 7.864706, 17.537712], [6.973811, 7.864706, 22.951231], [7.806787, 5.46011, 15.43457], [-2.18893, 7.383787, 24.694146], [-2.18893, 7.383787, 13.691654]]}, "relaxed": {"symbols": ["Zn", "P", "S", "Zn", "P", "S", "S", "S", "S", "S", "Zn", "P", "S", "Zn", "P", "S", "S", "S", "S", "S", "Zn", "P", "S", "Zn", "P", "S", "S", "S", "S", "S", "Zn", "P", "S", "Zn", "P", "S", "S", "S", "S", "S", "Ge", "Te", "Te", "Bi", "Bi", "Te", "Te", "Ge", "Te", "Te", "Bi", "Bi", "Te", "Te", "Ge", "Te", "Te", "Bi", "Bi", "Te", "Te", "Ge", "Te", "Te", "Bi", "Bi", "Te", "Te", "Ge", "Te", "Te", "Bi", "Bi", "Te", "Te", "Ge", "Te", "Te", "Bi", "Bi", "Te", "Te", "Ge", "Te", "Te", "Bi", "Bi", "Te", "Te"], "cell": [[11.661669, 0.0, 0.0], [-5.830835, 10.099301, 0.0], [0.0, 0.0, 31.853757]], "positions": [[-0.296412, 3.389759, 8.669401], [5.525773, 0.014793, 7.662669], [1.648453, 0.016492, 7.141542], [2.610661, 1.69538, 8.782201], [5.524327, 0.009269, 9.863248], [3.584575, 3.383165, 10.385943], [0.669048, 1.722612, 10.359855], [-2.259734, 10.100665, 10.380904], [1.655899, 3.369365, 7.120191], [4.544377, 1.703684, 7.148142], [-3.230171, 8.426487, 8.72022], [2.620208, 5.065365, 7.647857], [-1.274901, 5.065562, 7.039707], [-0.297867, 6.73824, 8.673283], [2.604416, 5.066299, 9.847901], [0.655526, 8.407669, 10.368161], [-2.23792, 6.744465, 10.283072], [0.63536, 5.072596, 10.308452], [-1.279724, 8.433988, 7.11381], [1.656217, 6.760031, 7.119605], [5.531999, 3.371143, 8.732173], [11.35826, 0.010049, 7.663202], [7.479249, 0.004119, 7.14596], [8.432686, 1.696146, 8.716271], [11.361638, 0.019126, 9.863977], [-2.223773, 3.372473, 10.271619], [6.511016, 1.702714, 10.366851], [9.411923, 0.028793, 10.389392], [7.458136, 3.365378, 7.070121], [10.383178, 1.689089, 7.111937], [2.610049, 8.432176, 8.793883], [8.435838, 5.061138, 7.56613], [4.570494, 5.064344, 7.132386], [5.532167, 6.753424, 8.740951], [8.449644, 5.057116, 9.761375], [6.508145, 8.417823, 10.368703], [3.582992, 6.751034, 10.384355], [6.5069, 5.05025, 10.317321], [4.542152, 8.421773, 7.154277], [7.455166, 6.757762, 7.07796], [8.886258, 3.04477, 19.303668], [7.217494, 1.121664, 20.937856], [6.394994, 3.528061, 17.67858], [6.386825, 3.528, 23.003912], [7.213708, 1.119816, 15.613103], [8.886711, 3.046399, 24.703764], [8.869867, 3.03959, 13.923012], [5.560853, 5.931271, 19.31124], [3.890192, 4.004552, 20.93852], [3.055126, 6.408743, 17.682813], [3.052584, 6.414757, 23.006351], [3.890291, 4.008142, 15.619655], [5.555063, 5.932398, 24.702499], [5.544393, 5.938729, 13.912259], [4.718227, 1.603108, 19.320755], [-2.77444, 9.782191, 20.938295], [2.215906, 2.090076, 17.681222], [2.22248, 2.084991, 23.006243], [-2.769883, 9.778936, 15.617589], [4.721084, 1.604841, 24.702538], [4.717627, 1.60326, 13.911825], [2.223109, 8.811582, 19.319136], [0.556655, 6.895768, 20.94162], [-0.282345, 9.289782, 17.679497], [-0.277257, 9.297288, 23.004834], [0.563052, 6.895509, 15.615604], [2.222454, 8.816927, 24.703199], [2.226575, 8.81582, 13.908876], [1.387844, 4.488112, 19.301738], [-0.27805, 2.564813, 20.940609], [-1.110777, 4.970446, 17.675573], [-1.109678, 4.969447, 23.006674], [-0.279432, 2.559051, 15.615968], [1.389033, 4.489794, 24.70394], [1.402386, 4.477776, 13.922833], [0.550376, 0.165369, 19.308394], [4.719104, 8.335998, 20.939157], [9.717113, 0.644564, 17.681613], [9.720601, 0.642859, 23.007335], [4.716227, 8.336281, 15.61141], [0.556548, 0.160896, 24.703015], [0.551067, 0.15358, 13.918225], [-1.944296, 7.376901, 19.302804], [8.051308, 5.450708, 20.941116], [7.220516, 7.855832, 17.680916], [7.220843, 7.853017, 23.007586], [8.045309, 5.453991, 15.615221], [-1.942944, 7.374905, 24.704], [-1.935577, 7.38804, 13.922519]]}}, "run_times": ["HSE06 bands of a free sheet in our DFT code, on 12×12 k-points (7 atoms): 44 s on 16 vCPUs (Intel Xeon).", "HSE06 bands of a free sheet with spin–orbit coupling in our DFT code, on 12×12 k-points (7 atoms): 2,138 s on 16 vCPUs (Intel Xeon).", "r²SCAN bands of a free sheet with spin–orbit coupling in our DFT code, on 24×24 k-points (7 atoms): 29 s on 16 vCPUs (Intel Xeon).", "relaxation in r²SCAN+rVV10, in our DFT code (89 atoms): 74 s on 16 vCPUs (AMD EPYC).", "single point in r²SCAN+rVV10, in our DFT code, 3 runs (40 to 89 atoms): 20 to 62 s each on 16 vCPUs (AMD EPYC, Intel Xeon)."]}